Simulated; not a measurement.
{"formula": "La3Ni3Al", "space_group": "Cmcm", "property": "Bader charges", "method": {"name": "r²SCAN, with Bader's analysis of the density", "program": "our DFT code", "known_error": "In our tests on over 100 crystals, our DFT code's and VASP's mean charges of an element differed by 0.01 e in the median, and by about 0.3 e at most, in perchlorates, where our DFT code's match a calculation with all the electrons."}, "notes": ["Sites are numbered by element in the order of the structure's list, and are given only where an element's atoms differ by 0.05 e or more.", "A Bader charge is not an oxidation state: in a salt it's usually smaller, and in an alloy it also counts how the atoms share the space.", "Our own script averages the atoms' charges, and gives any maximum of the density on a bond between two like atoms of a non-metal or metalloid to those atoms.", "Electrons between the atoms, as in an electride, count as an atom's unless the density has a maximum there."], "values": {"mean_charges_e": {"La": 1.11, "Ni": -1.32, "Al": 0.63}, "charges_of_unlike_sites_e": {"Ni1": -1.17, "Ni2": -1.4}, "mean_basin_volumes_Å3": {"La": 24.1, "Ni": 20.9, "Al": 15.4}}, "structure": {"cell": {"a": 4.085, "b": 10.708, "c": 13.759}, "sites": [["La", "4c", 0, -0.0001, 0.25], ["La", "8f", 0, 0.2772, 0.1055], ["Ni", "4c", 0, 0.6895, 0.25], ["Ni", "8f", 0, 0.4334, 0.5842], ["Al", "4a", 0, 0, 0]], "relaxed_in": "r²SCAN", "starting_structure": "a calculated one from the Alexandria database"}, "ground_state": {"method": "r²SCAN", "program": "our DFT code", "energy_above_hull_meV_per_atom": 14, "magnetic_order": "none"}, "run_times": {"this_property": ["Our DFT code, r²SCAN single point with Bader charges (14 atoms, 288 k-points): 21 s on 16 vCPUs (AMD EPYC)."]}}